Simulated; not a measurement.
{"material": "amorphous Zr₇₀La₁₆Si₁₄ oxide", "family": "amorphous high-κ oxides", "design": {"base": "Zr", "second": "La", "second_percent": 16, "third": "Si", "third_percent": 14, "fourth": null, "fourth_percent": 0, "nitrogen": 0}, "nominal_atomic_percent": {"La": 5.48, "O": 65.75, "Si": 4.79, "Zr": 23.97}, "method": "One cell of this glass, which learned potentials quenched from the melt and DFT then relaxed. One cell's values scatter about the glass's. Springs kept the hot anions from pairing. So fast a quench leaves more disorder than a real glass has, and the composition may really crystallise or unmix. VASP then calculated the cells in r²SCAN+rVV10 at one k-point, without spin. A cell counts as relaxed if no force is over 0.15 eV/Å. A learned potential proposes how the ions follow a strain or a field, and directions in which it slides are pinned. That can leave one cell's modulus a fifth too high. The moduli are Voigt's averages, an upper bound. Neighbours are counted within 1.32 times the cation's usual distance to its three nearest anions, and their means are over the cations. The mean bond length averages each kind of bond's median. The formation energy is from the elements' crystals and molecules, whose runs had their own cutoff and k-meshes, with no correction. The electrons' responses are plain r²SCAN's. The spectrum is of independent electrons on a finer mesh, with the empty bands raised by HSE06's shift. Tauc's line is fitted where α is 30,000 to 200,000 per cm, and no gap is given where it ends well below the cells' lowest transitions. The index is at 633 nm, from ε∞ in a finite field, with that spectrum's dispersion.", "check_against_measurements": {"summary": "Against measurements on dense films and bulk glasses of oxides and oxynitrides, this method's mean error, and its root-mean-square error in a change, were: density 1% low and 5% (45 cases); Young's modulus 18% low and 21% (29 cases); index 1% high and 3% (34 cases); dielectric constant κ 3% low and 37% (76 cases); Tauc gap 13% low and 23% (31 cases, and 1 with no value). Over amorphous materials of all sorts, they were 1% high and 2% for 50 bond lengths, and 1% high and 13% for 53 coordination numbers. No formation energy or thermal conductivity was compared.", "properties": {"density": {"bar": "met", "least_change_taken_as_resolved": "12%"}, "Young's modulus": {"bar": "missed, with an error in a change of 21% (23% among films), against a bar of 11% and 64% for predicting no change", "least_change_taken_as_resolved": "26%"}, "refractive index": {"bar": "missed, with an error in a change of 4.1% among films, against a bar of 3.5% and 19% for predicting no change", "least_change_taken_as_resolved": "7%"}, "dielectric constant κ": {"bar": "missed, with an error in a change of 37% (45% among films), against a bar of 15% and 90% for predicting no change", "least_change_taken_as_resolved": "57%"}, "Tauc gap": {"bar": "missed, with an error in a change of 23%, against a bar of 9% and 39% for predicting no change", "least_change_taken_as_resolved": "26%"}, "mean bond length": {"bar": "missed, with an error in a change of 2.7% among films, against a bar of 2% and 22% for predicting no change", "least_change_taken_as_resolved": "4%"}, "mean coordination number": {"bar": "missed, with an error in a change of 13% (15% among films), against a bar of 10% and 69% for predicting no change", "least_change_taken_as_resolved": "17%"}}}, "known_limit": "In the comparison with measurements, five of nine films with much La or Zr had a calculated κ of 1.6 to 1.8 times the measured one, though two of LaLuO₃ had a third too little. So a rise in κ that comes from adding either may not be real.", "atoms_in_the_cell": {"La": 6, "O": 67, "Si": 5, "Zr": 24}, "density_g_per_cm3": 5.205, "youngs_modulus_gpa": 119.909, "mean_coordination": 6.143, "mean_bond_length_angstrom": 2.144, "formation_energy_ev_per_atom": -3.603, "static_dielectric_constant": 20.36, "refractive_index": 2.066, "tauc_gap_ev": 5.33, "bulk_modulus_gpa": 88.209, "shear_modulus_gpa": 47.081, "electronic_dielectric_constant": 4.139, "hse06_gap_between_levels_at_gamma_ev": 5.243, "failures": [], "structure_from_the_learned_potential": {"cubic_cell_side_angstrom": 11.077, "positions_angstrom": {"La": [[5.426, 4.803, 2.032], [3.69, 2.431, 4.694], [5.874, 10.219, 5.966], [1.703, 8.382, 6.408], [0.253, 8.458, 3.097], [6.048, 5.972, 5.857]], "O": [[9.206, 4.681, 1.3], [2.45, 5.158, 10.092], [8.027, 10.608, 10.462], [3.888, 10.529, 9.724], [4.272, 11.018, 3.671], [9.435, 8.422, 4.954], [4.481, 6.637, 0.674], [2.332, 10.269, 1.715], [10.003, 10.486, 3.021], [3.002, 6.225, 5.681], [1.386, 1.419, 7.139], [3.811, 9.598, 7.223], [2.146, 9.531, 4.257], [9.803, 2.804, 3.132], [8.169, 6.135, 4.66], [4.316, 4.584, 7.186], [4.522, 1.277, 6.709], [0.002, 6.845, 7.601], [11.006, 10.652, 10.826], [2.16, 2.987, 1.359], [5.574, 9.876, 1.25], [1.941, 1.069, 3.532], [7.198, 10.121, 3.875], [0.375, 6.365, 10.858], [6.383, 10.503, 8.35], [6.334, 8.091, 5.205], [5.803, 8.609, 10.083], [0.445, 4.681, 2.839], [9.01, 2.486, 10.27], [5.989, 3.415, 5.563], [8.196, 10.488, 6.43], [2.066, 6.819, 2.311], [7.54, 6.805, 11.022], [6.897, 3.297, 0.721], [5.622, 2.247, 3.28], [11.021, 10.28, 6.119], [1.651, 4.611, 7.415], [9.528, 6.813, 2.639], [7.917, 8.821, 1.721], [7.505, 2.474, 7.559], [7.506, 3.907, 3.398], [10.254, 4.761, 5.357], [10.203, 0.51, 8.351], [2.594, 8.381, 10.361], [10.254, 1.673, 5.582], [6.576, 4.608, 8.827], [10.263, 3.832, 7.894], [0.61, 3.406, 9.971], [0.625, 6.929, 4.814], [1.453, 10.262, 8.255], [1.907, 1.125, 10.102], [4.536, 3.614, 0.081], [8.157, 5.991, 7.23], [9.307, 5.565, 9.64], [1.588, 3.464, 4.723], [7.929, 0.807, 1.728], [7.619, 1.411, 4.618], [2.968, 6.889, 8.083], [10.377, 8.501, 0.903], [3.7, 2.445, 8.832], [5.286, 1.148, 0.775], [3.789, 4.604, 3.611], [5.687, 7.275, 7.883], [10.665, 1.744, 1.07], [8.568, 8.386, 8.574], [6.343, 6.866, 2.695], [6.062, 1.834, 9.643]], "Si": [[5.703, 2.513, 11.072], [6.826, 2.759, 4.323], [2.695, 10.702, 3.285], [2.989, 5.512, 7.161], [0.388, 0.1, 7.367]], "Zr": [[1.9, 10.274, 10.826], [6.124, 7.926, 0.961], [7.378, 6.798, 8.941], [4.223, 8.4, 8.791], [9.281, 10.213, 1.091], [3.173, 0.627, 8.133], [1.965, 5.524, 3.913], [9.544, 6.582, 0.543], [8.427, 3.729, 8.757], [8.395, 10.301, 8.414], [8.777, 2.675, 1.343], [2.446, 6.665, 0.334], [5.572, 2.978, 7.807], [6.165, 0.257, 2.608], [5.922, 10.77, 10.385], [0.739, 2.624, 2.679], [0.306, 5.341, 9.043], [7.797, 8.041, 3.734], [9.421, 4.901, 3.43], [9.252, 0.065, 4.87], [9.725, 6.674, 6.07], [0.189, 3.21, 6.242], [2.609, 3.179, 10.493], [10.851, 1.586, 10.133]]}}, "structure_relaxed_by_dft": {"cubic_cell_side_angstrom": 11.055, "positions_angstrom": {"La": [[5.411, 4.784, 2.035], [3.686, 2.433, 4.701], [5.836, 10.198, 5.929], [1.697, 8.374, 6.416], [0.274, 8.449, 3.097], [5.993, 5.959, 5.777]], "O": [[9.172, 4.705, 1.31], [2.464, 5.156, 10.069], [7.997, 10.543, 10.423], [3.864, 10.502, 9.716], [4.292, 11.001, 3.659], [9.406, 8.445, 4.96], [4.457, 6.617, 0.694], [2.325, 10.236, 1.713], [10.001, 10.465, 2.987], [2.994, 6.259, 5.698], [1.371, 1.417, 7.133], [3.78, 9.575, 7.201], [2.172, 9.502, 4.259], [9.778, 2.81, 3.127], [8.164, 6.15, 4.674], [4.301, 4.57, 7.142], [4.493, 1.27, 6.685], [0.002, 6.846, 7.606], [10.936, 10.678, 10.786], [2.19, 3.043, 1.391], [5.639, 9.857, 1.272], [1.95, 1.063, 3.535], [7.239, 10.081, 3.824], [0.367, 6.333, 10.866], [6.339, 10.442, 8.327], [6.293, 8.087, 5.164], [5.777, 8.576, 10.074], [0.438, 4.676, 2.856], [8.982, 2.504, 10.233], [5.985, 3.394, 5.571], [8.15, 10.489, 6.406], [2.055, 6.801, 2.341], [7.487, 6.743, 10.984], [6.892, 3.289, 0.726], [5.594, 2.297, 3.251], [10.999, 10.244, 6.101], [1.646, 4.603, 7.404], [9.537, 6.82, 2.654], [7.976, 8.711, 1.655], [7.494, 2.465, 7.55], [7.496, 3.934, 3.423], [10.226, 4.754, 5.38], [10.155, 0.511, 8.316], [2.576, 8.361, 10.345], [10.24, 1.65, 5.535], [6.525, 4.584, 8.83], [10.276, 3.773, 7.907], [0.626, 3.427, 9.97], [0.598, 6.91, 4.836], [1.425, 10.243, 8.266], [1.897, 1.127, 10.092], [4.539, 3.609, 0.07], [8.146, 5.859, 7.238], [9.299, 5.567, 9.63], [1.59, 3.462, 4.712], [7.945, 0.81, 1.684], [7.561, 1.376, 4.534], [2.948, 6.874, 8.102], [10.458, 8.501, 0.883], [3.696, 2.44, 8.812], [5.282, 1.145, 0.79], [3.833, 4.651, 3.689], [5.655, 7.235, 7.848], [10.686, 1.804, 1.042], [8.531, 8.33, 8.469], [6.331, 6.838, 2.706], [6.049, 1.803, 9.622]], "Si": [[5.704, 2.504, 11.045], [6.805, 2.766, 4.309], [2.709, 10.677, 3.278], [2.982, 5.508, 7.164], [0.368, 0.098, 7.352]], "Zr": [[1.853, 10.238, 10.797], [6.101, 7.89, 0.959], [7.339, 6.751, 8.91], [4.214, 8.38, 8.774], [9.282, 10.187, 1.055], [3.155, 0.62, 8.123], [1.968, 5.527, 3.942], [9.506, 6.603, 0.556], [8.408, 3.757, 8.699], [8.358, 10.26, 8.377], [8.781, 2.692, 1.319], [2.423, 6.649, 0.348], [5.552, 2.973, 7.794], [6.191, 0.302, 2.612], [5.9, 10.741, 10.37], [0.743, 2.622, 2.685], [0.313, 5.337, 9.044], [7.8, 8.023, 3.705], [9.416, 4.905, 3.443], [9.243, 0.023, 4.844], [9.696, 6.682, 6.09], [0.186, 3.191, 6.229], [2.612, 3.172, 10.482], [10.813, 1.624, 10.075]]}}, "run_times": ["melt and quench on the learned potential PET-MAD-S 1.6 (with VASP's single points, to correct its pressure), 6 runs (97 to 102 atoms): 3,430 to 7,962 s each on 4 vCPUs (AMD EPYC, Intel Xeon).", "r²SCAN+rVV10 relaxation in VASP, 6 runs (97 to 102 atoms): 520 to 1,988 s each on 16 vCPUs (AMD EPYC).", "r²SCAN response to a field in VASP, 4 runs (97 to 102 atoms): 1,575 to 3,251 s each on 16 vCPUs (AMD EPYC, Intel Xeon).", "r²SCAN+rVV10 force constants in VASP, 4 runs (97 to 102 atoms): 461 to 639 s each on 16 vCPUs (AMD EPYC, Intel Xeon).", "r²SCAN+rVV10 elastic constants in VASP, 6 runs (97 to 102 atoms): 1,227 to 1,945 s each on 16 vCPUs (AMD EPYC, Intel Xeon).", "HSE06 levels in VASP, 4 runs (97 to 102 atoms): 231 to 434 s each on 16 vCPUs (AMD EPYC, Intel Xeon).", "r²SCAN optical spectrum in VASP, 4 runs (97 to 102 atoms): 637 to 1,715 s each on 16 vCPUs (AMD EPYC, Intel Xeon).", "r²SCAN response to a field in VASP (again, by damped steps, as the Born charges had missed their sum rule) (102 atoms): 1,897 s on 16 vCPUs (Intel Xeon)."]}